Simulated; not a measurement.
{"formula": "K2ReH9", "space_group": "P-62m", "property": "the band gap in the modified Becke–Johnson potential, a semilocal stand-in for a hybrid", "method": {"name": "the mBJ potential, starting from the crystal as relaxed in r²SCAN", "program": "VASP 6.6.1", "run_in": "mBJ", "in_general": "Tran and Blaha's potential (2009) is made for gaps. It is self-consistent on the ground state's structure and magnetic order, without spin–orbit coupling. In our tests against measured gaps, it erred by 0.2 eV without bias for 29 common s–p semiconductors, where r²SCAN was 0.55 too low. mBJ averaged 0.7 too low for wide-gap insulators, 0.4 for empty d shells and 1.3 for copper(I). Open d shells can be far off. VASP gives the potential and its levels, and our own scripts find the band edges.", "caveats": ["The authors of mBJ fitted its two parameters to the measured band gaps of 23 solids, and this crystal may have been among them."]}, "values": {"band_gap_in_mBJ_in_eV": 6.66, "excess_of_the_least_direct_gap_over_the_band_gap_in_mBJ_in_eV": 0.2}, "structure": {"cell": {"a": 9.508, "c": 5.516}, "sites": [["K", "3f", 0.408, 0, 0], ["K", "3g", 0.7372, 0, 0.5], ["Re", "1a", 0, 0, 0], ["Re", "2d", "1/3", "2/3", 0.5], ["H", "3f", 0.8241, 0, 0], ["H", "6i", 0.1271, 0, 0.2155], ["H", "6k", 0.1435, 0.51, 0.5], ["H", "12l", 0.2228, 0.6909, 0.2786]], "relaxed_in": "r²SCAN", "starting_structure": "a measured one from the Crystallography Open Database"}, "notes_on_the_results": {"notes": ["Band gap in mBJ, by VASP, on the structure that r²SCAN gave: 6.66 eV, indirect, from A to a point near k = (0.2, 0.2, 0). The least direct gap is 6.86 eV, at a point near k = (0.2, 0.13, 0.08). Here k is in the reciprocal axes of the conventional cell.", "The potential's strength c, which follows from the cell's mean of |∇ρ|/ρ, is 1.34. Becke and Johnson's own potential has c = 1.", "Band gap in r²SCAN itself, by our DFT code in the ground state: 5.66 eV, indirect, from L to K."]}, "run_times": {"this_calculation": ["VASP, mBJ ground state and band-edge search (36 atoms, 36 k-points): 22 min on 16 vCPUs (AMD EPYC)."]}}